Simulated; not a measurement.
{"material": "amorphous Zr₀.₆Al₀.₄O₁.₁N₀.₄₇ on GaN", "family": "amorphous insulators on GaN and silicon carbide", "design": {"channel": "GaN", "host": "Zr", "guest": "Al", "share": 0.4, "nitrogen": 0.3}, "what": "one periodic stack of amorphous Zr₀.₆Al₀.₄O₁.₁N₀.₄₇ and GaN(0001), with two interfaces", "formula": "Al18Ga120Zr27H18N144O54", "method": "Quenched from the melt with the learned potential PET-MAD, and partly relaxed in r²SCAN with the channel's inner planes held. The barriers use this stack's line-up, HSE06 edges for the channel, and dielectric-dependent PBE0 edges for the vibrating glass. The channel is two mirrored halves, whose backs are capped with hydrogen and face each other across a gap.", "check_against_measurements": {"summary": "Barriers for holes were compared with 18 photoemission values from three groups, mostly of simple oxides on GaN. A change of insulator within one group's values was 0.63 eV off, against 1.03 eV for predicting no change, but among the metal oxides alone it was hardly better than predicting no change. Barriers for electrons failed the same check (1.6 eV off, no better than no change), and oxynitrides, the interface's own dipole and the other properties are unchecked.", "properties": {"barrier for holes": {"bar": "missed, with an error in a change of 0.63 eV, where 0.5 was allowed and predicting no change gives 1.03", "least_change_taken_as_resolved": "0.65 eV"}}, "failed": {"barrier for electrons": "an error in a change of 1.63 eV, against a bar of 0.50 and 1.60 for predicting no change"}}, "known_limit": "Against 12 measured cases on GaN and SiC, ten of this method's conduction edges were within about 0.8 eV, as often high as low. MgO's was about 3 eV too low, and that of an oxide of Al and Ti 1.5 eV too high. So a change in the barrier for electrons between insulators was no better than predicting none.", "caveats": ["By our own rule, a cell is partly crystallised if its cations' strongest Bragg peak is over half a perfect crystal's. Glassy ones have 0.15 to 0.4 of it, and some lie between.", "The hybrid's gaps of these glasses can miss those of real films by about 2 eV either way. Silica's is 9.9 eV against a measured 8.9 (Afanas'ev and Stesmans, 2000), and MgO's barriers on GaN are 2.3 eV for holes and 0.1 for electrons, against a measured 1.2 and 2.8 (Supardan and colleagues, 2019)."], "against_photoemission": "This very pair wasn't compared. In the check's ZrO₂ on GaN, the insulator's conduction edge over the channel's valence edge is 0.32 eV below one group's measured value, and the barrier for holes is 0.75 eV above one group's measured value. Nitrogen moves the valence edge, and this design may miss by another amount.", "quench_ps": 13.8, "partly_crystallised": false, "strongest_bragg_peak_of_the_cations": 0.225, "barriers_ev": {"electrons": 0.732, "holes": 0.182}, "r2scan_gap_at_one_k_point_ev": 1.95, "largest_force_left_ev_angstrom": 0.078, "structure_from_learned_potential": {"lattice_angstrom": [[9.567, 5.524, 0.0], [-9.567, 5.524, 0.0], [0.0, 0.0, 44.315]], "sites_fractional": [["Ga", 0.0028, 0.4964, 0.6306], ["Ga", 0.1748, 0.8331, 0.6326], ["Ga", 0.0062, 0.0051, 0.634], ["Ga", 0.171, 0.3347, 0.6317], ["Ga", 0.3421, 0.6699, 0.632], ["Ga", 0.3338, 0.164, 0.6314], ["Ga", 0.5033, 0.5035, 0.6338], ["Ga", 0.6742, 0.8365, 0.6355], ["Ga", 0.5056, 0.0, 0.6334], ["Ga", 0.6693, 0.3313, 0.6322], ["Ga", 0.8306, 0.6654, 0.6325], ["Ga", 0.8413, 0.1669, 0.6364], ["N", 0.1711, 0.6652, 0.6184], ["N", 0.3391, 0.9982, 0.6176], ["N", 0.1686, 0.1681, 0.6174], ["N", 0.3366, 0.5013, 0.6182], ["N", 0.5075, 0.8357, 0.6187], ["N", 0.5034, 0.335, 0.6196], ["N", 0.6681, 0.6697, 0.6181], ["N", 0.8379, 0.0013, 0.6194], ["N", 0.6729, 0.1664, 0.6192], ["N", 0.8361, 0.5004, 0.6187], ["N", 0.0043, 0.8336, 0.6212], ["N", 0.0018, 0.3299, 0.6181], ["Ga", 0.1677, 0.6667, 0.5742], ["Ga", 0.3346, 0.9997, 0.5741], ["Ga", 0.1663, 0.1666, 0.574], ["Ga", 0.3338, 0.5001, 0.5743], ["Ga", 0.5017, 0.8341, 0.5747], ["Ga", 0.5006, 0.3341, 0.5748], ["Ga", 0.6663, 0.6676, 0.5746], ["Ga", 0.8334, 0.0003, 0.5753], ["Ga", 0.6679, 0.1661, 0.575], ["Ga", 0.8334, 0.5, 0.5743], ["Ga", 0.0006, 0.8339, 0.5752], ["Ga", 0.9995, 0.3315, 0.5743], ["N", 0.0, 0.5, 0.5601], ["N", 0.1667, 0.8333, 0.5601], ["N", 0.0, 0.0, 0.5601], ["N", 0.1667, 0.3333, 0.5601], ["N", 0.3333, 0.6667, 0.5601], ["N", 0.3333, 0.1667, 0.5601], ["N", 0.5, 0.5, 0.5601], ["N", 0.6667, 0.8333, 0.5601], ["N", 0.5, 0.0, 0.5601], ["N", 0.6667, 0.3333, 0.5601], ["N", 0.8333, 0.6667, 0.5601], ["N", 0.8333, 0.1667, 0.5601], ["Ga", 0.0, 0.5, 0.5159], ["Ga", 0.1667, 0.8333, 0.5159], ["Ga", 0.0, 0.0, 0.5159], ["Ga", 0.1667, 0.3333, 0.5159], ["Ga", 0.3333, 0.6667, 0.5159], ["Ga", 0.3333, 0.1667, 0.5159], ["Ga", 0.5, 0.5, 0.5159], ["Ga", 0.6667, 0.8333, 0.5159], ["Ga", 0.5, 0.0, 0.5159], ["Ga", 0.6667, 0.3333, 0.5159], ["Ga", 0.8333, 0.6667, 0.5159], ["Ga", 0.8333, 0.1667, 0.5159], ["N", 0.1667, 0.6667, 0.5015], ["N", 0.3333, 1.0, 0.5015], ["N", 0.1667, 0.1667, 0.5015], ["N", 0.3333, 0.5, 0.5015], ["N", 0.5, 0.8333, 0.5015], ["N", 0.5, 0.3333, 0.5015], ["N", 0.6667, 0.6667, 0.5015], ["N", 0.8333, 1.0, 0.5015], ["N", 0.6667, 0.1667, 0.5015], ["N", 0.8333, 0.5, 0.5015], ["N", 0.0, 0.8333, 0.5015], ["N", 1.0, 0.3333, 0.5015], ["Ga", 0.1667, 0.6667, 0.4573], ["Ga", 0.3333, 1.0, 0.4573], ["Ga", 0.1667, 0.1667, 0.4573], ["Ga", 0.3333, 0.5, 0.4573], ["Ga", 0.5, 0.8333, 0.4573], ["Ga", 0.5, 0.3333, 0.4573], ["Ga", 0.6667, 0.6667, 0.4573], ["Ga", 0.8333, 1.0, 0.4573], ["Ga", 0.6667, 0.1667, 0.4573], ["Ga", 0.8333, 0.5, 0.4573], ["Ga", 0.0, 0.8333, 0.4573], ["Ga", 1.0, 0.3333, 0.4573], ["N", 0.0, 0.5, 0.4429], ["N", 0.1667, 0.8333, 0.4429], ["N", 0.0, 0.0, 0.4429], ["N", 0.1667, 0.3333, 0.4429], ["N", 0.3333, 0.6667, 0.4429], ["N", 0.3333, 0.1667, 0.4429], ["N", 0.5, 0.5, 0.4429], ["N", 0.6667, 0.8333, 0.4429], ["N", 0.5, 0.0, 0.4429], ["N", 0.6667, 0.3333, 0.4429], ["N", 0.8333, 0.6667, 0.4429], ["N", 0.8333, 0.1667, 0.4429], ["Ga", 0.0, 0.5, 0.3987], ["Ga", 0.1667, 0.8333, 0.3987], ["Ga", 0.0, 0.0, 0.3987], ["Ga", 0.1667, 0.3333, 0.3987], ["Ga", 0.3333, 0.6667, 0.3987], ["Ga", 0.3333, 0.1667, 0.3987], ["Ga", 0.5, 0.5, 0.3987], ["Ga", 0.6667, 0.8333, 0.3987], ["Ga", 0.5, 0.0, 0.3987], ["Ga", 0.6667, 0.3333, 0.3987], ["Ga", 0.8333, 0.6667, 0.3987], ["Ga", 0.8333, 0.1667, 0.3987], ["N", 0.1667, 0.6667, 0.3843], ["N", 0.3333, 1.0, 0.3843], ["N", 0.1667, 0.1667, 0.3843], ["N", 0.3333, 0.5, 0.3843], ["N", 0.5, 0.8333, 0.3843], ["N", 0.5, 0.3333, 0.3843], ["N", 0.6667, 0.6667, 0.3843], ["N", 0.8333, 1.0, 0.3843], ["N", 0.6667, 0.1667, 0.3843], ["N", 0.8333, 0.5, 0.3843], ["N", 0.0, 0.8333, 0.3843], ["N", 1.0, 0.3333, 0.3843], ["H", 0.3333, 1.0, 0.3612], ["H", 0.1667, 0.1667, 0.3612], ["H", 0.3333, 0.5, 0.3612], ["H", 0.5, 0.8333, 0.3612], ["H", 0.6667, 0.6667, 0.3612], ["H", 0.6667, 0.1667, 0.3612], ["H", 0.8333, 0.5, 0.3612], ["H", 0.0, 0.8333, 0.3612], ["H", 1.0, 0.3333, 0.3612], ["Ga", 0.9923, 0.5019, 0.0019], ["Ga", 0.1661, 0.8368, 0.0014], ["Ga", 0.9973, 0.0043, 0.9989], ["Ga", 0.1636, 0.336, 0.0032], ["Ga", 0.3305, 0.6666, 0.9985], ["Ga", 0.3282, 0.1671, 0.9984], ["Ga", 0.497, 0.5008, 0.0008], ["Ga", 0.6669, 0.8396, 0.9997], ["Ga", 0.4964, 0.9998, 0.002], ["Ga", 0.6605, 0.329, 0.0012], ["Ga", 0.8308, 0.6689, 0.9983], ["Ga", 0.831, 0.1648, 0.0003], ["N", 0.1634, 0.6675, 0.0147], ["N", 0.3323, 0.0043, 0.0152], ["N", 0.1641, 0.168, 0.0149], ["N", 0.3321, 0.5033, 0.0148], ["N", 0.4969, 0.8323, 0.0142], ["N", 0.4954, 0.3325, 0.0143], ["N", 0.6654, 0.6701, 0.0136], ["N", 0.8326, 0.0013, 0.0151], ["N", 0.6647, 0.1655, 0.0152], ["N", 0.8248, 0.5002, 0.0142], ["N", 0.9971, 0.8358, 0.013], ["N", 0.994, 0.3344, 0.0149], ["Ga", 0.167, 0.667, 0.0586], ["Ga", 0.3334, 0.0012, 0.0589], ["Ga", 0.1666, 0.1661, 0.0587], ["Ga", 0.3339, 0.5012, 0.0589], ["Ga", 0.4997, 0.8327, 0.0584], ["Ga", 0.4989, 0.3327, 0.0584], ["Ga", 0.667, 0.6675, 0.0581], ["Ga", 0.8335, 0.0, 0.0587], ["Ga", 0.6667, 0.1665, 0.059], ["Ga", 0.8319, 0.5004, 0.0586], ["Ga", 0.9993, 0.8338, 0.058], ["Ga", 0.9987, 0.3331, 0.059], ["N", 0.0, 0.5, 0.073], ["N", 0.1667, 0.8333, 0.073], ["N", 0.0, 0.0, 0.073], ["N", 0.1667, 0.3333, 0.073], ["N", 0.3333, 0.6667, 0.073], ["N", 0.3333, 0.1667, 0.073], ["N", 0.5, 0.5, 0.073], ["N", 0.6667, 0.8333, 0.073], ["N", 0.5, 0.0, 0.073], ["N", 0.6667, 0.3333, 0.073], ["N", 0.8333, 0.6667, 0.073], ["N", 0.8333, 0.1667, 0.073], ["Ga", 0.0, 0.5, 0.1172], ["Ga", 0.1667, 0.8333, 0.1172], ["Ga", 0.0, 0.0, 0.1172], ["Ga", 0.1667, 0.3333, 0.1172], ["Ga", 0.3333, 0.6667, 0.1172], ["Ga", 0.3333, 0.1667, 0.1172], ["Ga", 0.5, 0.5, 0.1172], ["Ga", 0.6667, 0.8333, 0.1172], ["Ga", 0.5, 0.0, 0.1172], ["Ga", 0.6667, 0.3333, 0.1172], ["Ga", 0.8333, 0.6667, 0.1172], ["Ga", 0.8333, 0.1667, 0.1172], ["N", 0.1667, 0.6667, 0.1317], ["N", 0.3333, 1.0, 0.1317], ["N", 0.1667, 0.1667, 0.1317], ["N", 0.3333, 0.5, 0.1317], ["N", 0.5, 0.8333, 0.1317], ["N", 0.5, 0.3333, 0.1317], ["N", 0.6667, 0.6667, 0.1317], ["N", 0.8333, 1.0, 0.1317], ["N", 0.6667, 0.1667, 0.1317], ["N", 0.8333, 0.5, 0.1317], ["N", 0.0, 0.8333, 0.1317], ["N", 1.0, 0.3333, 0.1317], ["Ga", 0.1667, 0.6667, 0.1758], ["Ga", 0.3333, 1.0, 0.1758], ["Ga", 0.1667, 0.1667, 0.1758], ["Ga", 0.3333, 0.5, 0.1758], ["Ga", 0.5, 0.8333, 0.1758], ["Ga", 0.5, 0.3333, 0.1758], ["Ga", 0.6667, 0.6667, 0.1758], ["Ga", 0.8333, 1.0, 0.1758], ["Ga", 0.6667, 0.1667, 0.1758], ["Ga", 0.8333, 0.5, 0.1758], ["Ga", 0.0, 0.8333, 0.1758], ["Ga", 1.0, 0.3333, 0.1758], ["N", 0.0, 0.5, 0.1903], ["N", 0.1667, 0.8333, 0.1903], ["N", 0.0, 0.0, 0.1903], ["N", 0.1667, 0.3333, 0.1903], ["N", 0.3333, 0.6667, 0.1903], ["N", 0.3333, 0.1667, 0.1903], ["N", 0.5, 0.5, 0.1903], ["N", 0.6667, 0.8333, 0.1903], ["N", 0.5, 0.0, 0.1903], ["N", 0.6667, 0.3333, 0.1903], ["N", 0.8333, 0.6667, 0.1903], ["N", 0.8333, 0.1667, 0.1903], ["Ga", 0.0, 0.5, 0.2344], ["Ga", 0.1667, 0.8333, 0.2344], ["Ga", 0.0, 0.0, 0.2344], ["Ga", 0.1667, 0.3333, 0.2344], ["Ga", 0.3333, 0.6667, 0.2344], ["Ga", 0.3333, 0.1667, 0.2344], ["Ga", 0.5, 0.5, 0.2344], ["Ga", 0.6667, 0.8333, 0.2344], ["Ga", 0.5, 0.0, 0.2344], ["Ga", 0.6667, 0.3333, 0.2344], ["Ga", 0.8333, 0.6667, 0.2344], ["Ga", 0.8333, 0.1667, 0.2344], ["N", 0.1667, 0.6667, 0.2489], ["N", 0.3333, 1.0, 0.2489], ["N", 0.1667, 0.1667, 0.2489], ["N", 0.3333, 0.5, 0.2489], ["N", 0.5, 0.8333, 0.2489], ["N", 0.5, 0.3333, 0.2489], ["N", 0.6667, 0.6667, 0.2489], ["N", 0.8333, 1.0, 0.2489], ["N", 0.6667, 0.1667, 0.2489], ["N", 0.8333, 0.5, 0.2489], ["N", 0.0, 0.8333, 0.2489], ["N", 1.0, 0.3333, 0.2489], ["H", 0.3333, 1.0, 0.2719], ["H", 0.1667, 0.1667, 0.2719], ["H", 0.3333, 0.5, 0.2719], ["H", 0.5, 0.8333, 0.2719], ["H", 0.6667, 0.6667, 0.2719], ["H", 0.6667, 0.1667, 0.2719], ["H", 0.8333, 0.5, 0.2719], ["H", 0.0, 0.8333, 0.2719], ["H", 1.0, 0.3333, 0.2719], ["O", 0.306, 0.9009, 0.9098], ["O", 0.797, 0.1378, 0.9592], ["O", 0.5126, 0.6486, 0.7221], ["Zr", 0.8393, 0.2243, 0.7584], ["Al", 0.7939, 0.0079, 0.9299], ["Zr", 0.152, 0.7664, 0.8731], ["N", 0.0565, 0.0351, 0.7951], ["N", 0.665, 0.4987, 0.7289], ["Zr", 0.7535, 0.6424, 0.7702], ["O", 0.4949, 0.5277, 0.6747], ["N", 0.7659, 0.8494, 0.9027], ["O", 0.6505, 0.606, 0.8473], ["Al", 0.0146, 0.8748, 0.8171], ["Al", 0.4946, 0.9619, 0.83], ["N", 0.8468, 0.8979, 0.8402], ["N", 0.767, 0.4071, 0.8436], ["O", 0.6864, 0.3174, 0.6751], ["Zr", 0.1557, 0.2362, 0.8165], ["Zr", 0.6468, 0.6757, 0.9327], ["N", 0.3123, 0.1688, 0.9553], ["O", 0.8076, 0.3676, 0.9098], ["O", 0.1427, 0.3907, 0.8457], ["O", 0.977, 0.5049, 0.9598], ["N", 0.6886, 0.1271, 0.7928], ["Al", 0.3534, 0.5283, 0.6976], ["O", 0.5118, 0.8614, 0.7326], ["O", 0.9161, 0.6905, 0.8809], ["Al", 0.2535, 0.0024, 0.934], ["Al", 0.5064, 0.7259, 0.7583], ["Al", 0.9859, 0.8056, 0.7266], ["O", 0.3291, 0.3854, 0.7235], ["O", 0.0068, 0.0289, 0.6761], ["O", 0.6276, 0.9329, 0.8429], ["Zr", 0.1401, 0.5121, 0.9376], ["N", 0.315, 0.6708, 0.9553], ["O", 0.6849, 0.8527, 0.9577], ["Zr", 0.6433, 0.2906, 0.8067], ["Zr", 0.8063, 0.4941, 0.7006], ["Al", 0.1482, 0.6459, 0.693], ["N", 0.0222, 0.2733, 0.7893], ["O", 0.6334, 0.2848, 0.9592], ["N", 0.5009, 0.2038, 0.898], ["Zr", 0.6993, 0.2362, 0.8768], ["Zr", 0.1886, 0.4279, 0.7561], ["Al", 0.6503, 0.1419, 0.9431], ["N", 0.4479, 0.8565, 0.793], ["N", 0.8161, 0.0181, 0.7555], ["N", 0.6015, 0.452, 0.789], ["O", 0.8263, 0.6677, 0.9559], ["Zr", 0.1946, 0.1857, 0.7022], ["N", 0.2961, 0.1268, 0.6719], ["N", 0.6794, 0.8393, 0.6792], ["O", 0.0868, 0.6216, 0.9083], ["Zr", 0.3416, 0.1716, 0.8718], ["Zr", 0.4731, 0.3556, 0.7486], ["O", 0.3072, 0.9307, 0.7411], ["O", 0.0105, 0.6805, 0.706], ["Zr", 0.2368, 0.0459, 0.7677], ["N", 0.0383, 0.2333, 0.7287], ["N", 0.0806, 0.0007, 0.7332], ["O", 0.4933, 0.9936, 0.9588], ["O", 0.2158, 0.8172, 0.6741], ["Zr", 0.5044, 0.332, 0.9323], ["Zr", 0.4904, 0.5274, 0.8133], ["O", 0.385, 0.5567, 0.7765], ["Al", 0.0308, 0.3516, 0.6964], ["Zr", 0.3313, 0.4677, 0.8738], ["Zr", 0.1455, 0.1993, 0.9339], ["Al", 0.6546, 0.6598, 0.6973], ["O", 0.9967, 0.0389, 0.9579], ["O", 0.3314, 0.853, 0.8475], ["O", 0.8805, 0.2487, 0.8577], ["O", 0.3587, 0.1716, 0.7269], ["O", 0.427, 0.6286, 0.8436], ["O", 0.165, 0.0398, 0.9053], ["Zr", 0.5113, 0.0106, 0.7611], ["Zr", 0.3423, 0.0028, 0.6961], ["O", 0.5074, 0.5005, 0.9589], ["Zr", 0.8532, 0.9955, 0.7053], ["O", 0.1671, 0.8743, 0.7963], ["O", 0.4599, 0.165, 0.7775], ["O", 0.8117, 0.7772, 0.7236], ["O", 0.015, 0.4909, 0.6727], ["Al", 0.0231, 0.2534, 0.8758], ["N", 0.3685, 0.3435, 0.8421], ["N", 0.086, 0.6181, 0.8405], ["O", 0.1125, 0.9164, 0.8527], ["O", 0.8459, 0.4055, 0.7851], ["O", 0.8791, 0.694, 0.8126], ["O", 0.953, 0.6884, 0.7582], ["O", 0.9561, 0.1195, 0.9062], ["O", 0.67, 0.5147, 0.9129], ["Al", 0.0069, 0.0985, 0.7603], ["O", 0.7757, 0.6251, 0.6728], ["O", 0.5248, 0.1346, 0.8406], ["O", 0.9081, 0.4143, 0.7295], ["N", 0.8518, 0.1782, 0.6807], ["O", 0.6598, 0.1616, 0.7298], ["O", 0.1464, 0.3833, 0.9029], ["Al", 0.8081, 0.594, 0.8469], ["O", 0.2007, 0.8616, 0.9602], ["Zr", 0.979, 0.4212, 0.824], ["Al", 0.6819, 0.1627, 0.69], ["Al", 0.9759, 0.5402, 0.7602], ["Zr", 0.6365, 0.7725, 0.8646], ["O", 0.6816, 0.0748, 0.9091], ["Al", 0.3435, 0.8396, 0.9437], ["Zr", 0.8758, 0.5626, 0.9221], ["O", 0.3384, 0.3164, 0.9031], ["O", 0.1542, 0.3507, 0.9613], ["O", 0.2843, 0.2731, 0.7781], ["O", 0.3624, 0.6838, 0.6752], ["O", 0.0945, 0.1489, 0.8597], ["O", 0.4931, 0.6269, 0.8997], ["Al", 0.5167, 0.8329, 0.6927], ["Zr", 0.2333, 0.7373, 0.8056], ["N", 0.1257, 0.5582, 0.7804], ["Zr", 0.7521, 0.9504, 0.8027], ["Zr", 0.9594, 0.9439, 0.8787], ["N", 0.519, 0.001, 0.6777], ["N", 0.1913, 0.5306, 0.7166], ["O", 0.1773, 0.347, 0.6742], ["N", 0.6497, 0.7448, 0.7857]]}, "structure_after_r2scan": {"lattice_angstrom": [[9.567, 5.524, 0.0], [-9.567, 5.524, 0.0], [0.0, 0.0, 44.315]], "sites_fractional": [["Ga", 0.0028, 0.496, 0.6306], ["Ga", 0.1747, 0.832, 0.6328], ["Ga", 0.0059, 0.0045, 0.634], ["Ga", 0.1708, 0.334, 0.6317], ["Ga", 0.3419, 0.6692, 0.6322], ["Ga", 0.3331, 0.1629, 0.6316], ["Ga", 0.503, 0.503, 0.634], ["Ga", 0.6739, 0.8358, 0.6356], ["Ga", 0.5055, 0.9995, 0.6332], ["Ga", 0.6691, 0.3308, 0.6323], ["Ga", 0.8298, 0.6646, 0.6327], ["Ga", 0.841, 0.1664, 0.6364], ["N", 0.1712, 0.6645, 0.6183], ["N", 0.3384, 0.9971, 0.6176], ["N", 0.1684, 0.1674, 0.6174], ["N", 0.3366, 0.5009, 0.6182], ["N", 0.5072, 0.8348, 0.6186], ["N", 0.5033, 0.3347, 0.6196], ["N", 0.6678, 0.669, 0.6182], ["N", 0.8379, 0.0008, 0.6194], ["N", 0.6729, 0.1663, 0.619], ["N", 0.8359, 0.5, 0.6187], ["N", 0.0041, 0.8328, 0.6212], ["N", 0.0018, 0.3297, 0.6181], ["Ga", 0.1678, 0.6667, 0.5743], ["Ga", 0.3345, 0.9995, 0.5742], ["Ga", 0.1663, 0.1666, 0.5741], ["Ga", 0.3339, 0.5002, 0.5744], ["Ga", 0.5017, 0.834, 0.5748], ["Ga", 0.5005, 0.3341, 0.575], ["Ga", 0.6662, 0.6676, 0.5747], ["Ga", 0.8334, 0.0002, 0.5754], ["Ga", 0.6679, 0.1661, 0.575], ["Ga", 0.8333, 0.5001, 0.5744], ["Ga", 0.0006, 0.8337, 0.5754], ["Ga", 0.9994, 0.3314, 0.5744], ["N", 0.0, 0.5, 0.5601], ["N", 0.1667, 0.8333, 0.5601], ["N", 0.0, 0.0, 0.5601], ["N", 0.1667, 0.3333, 0.5601], ["N", 0.3333, 0.6667, 0.5601], ["N", 0.3333, 0.1667, 0.5601], ["N", 0.5, 0.5, 0.5601], ["N", 0.6667, 0.8333, 0.5601], ["N", 0.5, 0.0, 0.5601], ["N", 0.6667, 0.3333, 0.5601], ["N", 0.8333, 0.6667, 0.5601], ["N", 0.8333, 0.1667, 0.5601], ["Ga", 0.0, 0.5, 0.5159], ["Ga", 0.1667, 0.8333, 0.5159], ["Ga", 0.0, 0.0, 0.5159], ["Ga", 0.1667, 0.3333, 0.5159], ["Ga", 0.3333, 0.6667, 0.5159], ["Ga", 0.3333, 0.1667, 0.5159], ["Ga", 0.5, 0.5, 0.5159], ["Ga", 0.6667, 0.8333, 0.5159], ["Ga", 0.5, 0.0, 0.5159], ["Ga", 0.6667, 0.3333, 0.5159], ["Ga", 0.8333, 0.6667, 0.5159], ["Ga", 0.8333, 0.1667, 0.5159], ["N", 0.1667, 0.6667, 0.5015], ["N", 0.3333, 1.0, 0.5015], ["N", 0.1667, 0.1667, 0.5015], ["N", 0.3333, 0.5, 0.5015], ["N", 0.5, 0.8333, 0.5015], ["N", 0.5, 0.3333, 0.5015], ["N", 0.6667, 0.6667, 0.5015], ["N", 0.8333, 1.0, 0.5015], ["N", 0.6667, 0.1667, 0.5015], ["N", 0.8333, 0.5, 0.5015], ["N", 0.0, 0.8333, 0.5015], ["N", 1.0, 0.3333, 0.5015], ["Ga", 0.1667, 0.6667, 0.4573], ["Ga", 0.3333, 1.0, 0.4573], ["Ga", 0.1667, 0.1667, 0.4573], ["Ga", 0.3333, 0.5, 0.4573], ["Ga", 0.5, 0.8333, 0.4573], ["Ga", 0.5, 0.3333, 0.4573], ["Ga", 0.6667, 0.6667, 0.4573], ["Ga", 0.8333, 1.0, 0.4573], ["Ga", 0.6667, 0.1667, 0.4573], ["Ga", 0.8333, 0.5, 0.4573], ["Ga", 0.0, 0.8333, 0.4573], ["Ga", 1.0, 0.3333, 0.4573], ["N", 0.0, 0.5, 0.4429], ["N", 0.1667, 0.8333, 0.4429], ["N", 0.0, 0.0, 0.4429], ["N", 0.1667, 0.3333, 0.4429], ["N", 0.3333, 0.6667, 0.4429], ["N", 0.3333, 0.1667, 0.4429], ["N", 0.5, 0.5, 0.4429], ["N", 0.6667, 0.8333, 0.4429], ["N", 0.5, 0.0, 0.4429], ["N", 0.6667, 0.3333, 0.4429], ["N", 0.8333, 0.6667, 0.4429], ["N", 0.8333, 0.1667, 0.4429], ["Ga", 0.0, 0.5, 0.3987], ["Ga", 0.1667, 0.8333, 0.3987], ["Ga", 0.0, 0.0, 0.3987], ["Ga", 0.1667, 0.3333, 0.3987], ["Ga", 0.3333, 0.6667, 0.3987], ["Ga", 0.3333, 0.1667, 0.3987], ["Ga", 0.5, 0.5, 0.3987], ["Ga", 0.6667, 0.8333, 0.3987], ["Ga", 0.5, 0.0, 0.3987], ["Ga", 0.6667, 0.3333, 0.3987], ["Ga", 0.8333, 0.6667, 0.3987], ["Ga", 0.8333, 0.1667, 0.3987], ["N", 0.1667, 0.6667, 0.3843], ["N", 0.3333, 1.0, 0.3843], ["N", 0.1667, 0.1667, 0.3843], ["N", 0.3333, 0.5, 0.3843], ["N", 0.5, 0.8333, 0.3843], ["N", 0.5, 0.3333, 0.3843], ["N", 0.6667, 0.6667, 0.3843], ["N", 0.8333, 1.0, 0.3843], ["N", 0.6667, 0.1667, 0.3843], ["N", 0.8333, 0.5, 0.3843], ["N", 0.0, 0.8333, 0.3843], ["N", 1.0, 0.3333, 0.3843], ["H", 0.3333, 1.0, 0.3612], ["H", 0.1667, 0.1667, 0.3612], ["H", 0.3333, 0.5, 0.3612], ["H", 0.5, 0.8333, 0.3612], ["H", 0.6667, 0.6667, 0.3612], ["H", 0.6667, 0.1667, 0.3612], ["H", 0.8333, 0.5, 0.3612], ["H", 0.0, 0.8333, 0.3612], ["H", 1.0, 0.3333, 0.3612], ["Ga", 0.9918, 0.5008, 0.0017], ["Ga", 0.1661, 0.8361, 0.0014], ["Ga", 0.9978, 0.0033, 0.9996], ["Ga", 0.1635, 0.3355, 0.0032], ["Ga", 0.3305, 0.6664, 0.9983], ["Ga", 0.328, 0.1665, 0.9981], ["Ga", 0.4967, 0.4999, 0.0005], ["Ga", 0.6666, 0.8387, 0.9994], ["Ga", 0.4964, 0.9998, 0.0017], ["Ga", 0.6598, 0.3283, 0.0008], ["Ga", 0.8305, 0.6681, 0.9979], ["Ga", 0.8305, 0.1636, 0.9999], ["N", 0.1628, 0.6665, 0.0147], ["N", 0.3325, 0.004, 0.0152], ["N", 0.1646, 0.1682, 0.0151], ["N", 0.3323, 0.503, 0.0148], ["N", 0.4971, 0.8324, 0.0141], ["N", 0.4954, 0.3321, 0.0143], ["N", 0.6653, 0.6695, 0.0135], ["N", 0.832, 0.0005, 0.0151], ["N", 0.6648, 0.1653, 0.015], ["N", 0.8245, 0.4995, 0.0141], ["N", 0.9969, 0.8344, 0.0133], ["N", 0.9934, 0.3333, 0.0148], ["Ga", 0.1669, 0.6668, 0.0585], ["Ga", 0.3335, 0.0013, 0.0588], ["Ga", 0.1668, 0.1663, 0.0587], ["Ga", 0.3339, 0.5013, 0.0587], ["Ga", 0.4997, 0.8327, 0.0583], ["Ga", 0.4988, 0.3327, 0.0583], ["Ga", 0.667, 0.6674, 0.0578], ["Ga", 0.8332, 1.0, 0.0586], ["Ga", 0.6667, 0.1665, 0.0588], ["Ga", 0.8318, 0.5003, 0.0584], ["Ga", 0.9991, 0.8334, 0.058], ["Ga", 0.9984, 0.3329, 0.0589], ["N", 0.0, 0.5, 0.073], ["N", 0.1667, 0.8333, 0.073], ["N", 0.0, 0.0, 0.073], ["N", 0.1667, 0.3333, 0.073], ["N", 0.3333, 0.6667, 0.073], ["N", 0.3333, 0.1667, 0.073], ["N", 0.5, 0.5, 0.073], ["N", 0.6667, 0.8333, 0.073], ["N", 0.5, 0.0, 0.073], ["N", 0.6667, 0.3333, 0.073], ["N", 0.8333, 0.6667, 0.073], ["N", 0.8333, 0.1667, 0.073], ["Ga", 0.0, 0.5, 0.1172], ["Ga", 0.1667, 0.8333, 0.1172], ["Ga", 0.0, 0.0, 0.1172], ["Ga", 0.1667, 0.3333, 0.1172], ["Ga", 0.3333, 0.6667, 0.1172], ["Ga", 0.3333, 0.1667, 0.1172], ["Ga", 0.5, 0.5, 0.1172], ["Ga", 0.6667, 0.8333, 0.1172], ["Ga", 0.5, 0.0, 0.1172], ["Ga", 0.6667, 0.3333, 0.1172], ["Ga", 0.8333, 0.6667, 0.1172], ["Ga", 0.8333, 0.1667, 0.1172], ["N", 0.1667, 0.6667, 0.1317], ["N", 0.3333, 1.0, 0.1317], ["N", 0.1667, 0.1667, 0.1317], ["N", 0.3333, 0.5, 0.1317], ["N", 0.5, 0.8333, 0.1317], ["N", 0.5, 0.3333, 0.1317], ["N", 0.6667, 0.6667, 0.1317], ["N", 0.8333, 1.0, 0.1317], ["N", 0.6667, 0.1667, 0.1317], ["N", 0.8333, 0.5, 0.1317], ["N", 0.0, 0.8333, 0.1317], ["N", 1.0, 0.3333, 0.1317], ["Ga", 0.1667, 0.6667, 0.1758], ["Ga", 0.3333, 1.0, 0.1758], ["Ga", 0.1667, 0.1667, 0.1758], ["Ga", 0.3333, 0.5, 0.1758], ["Ga", 0.5, 0.8333, 0.1758], ["Ga", 0.5, 0.3333, 0.1758], ["Ga", 0.6667, 0.6667, 0.1758], ["Ga", 0.8333, 1.0, 0.1758], ["Ga", 0.6667, 0.1667, 0.1758], ["Ga", 0.8333, 0.5, 0.1758], ["Ga", 0.0, 0.8333, 0.1758], ["Ga", 1.0, 0.3333, 0.1758], ["N", 0.0, 0.5, 0.1903], ["N", 0.1667, 0.8333, 0.1903], ["N", 0.0, 0.0, 0.1903], ["N", 0.1667, 0.3333, 0.1903], ["N", 0.3333, 0.6667, 0.1903], ["N", 0.3333, 0.1667, 0.1903], ["N", 0.5, 0.5, 0.1903], ["N", 0.6667, 0.8333, 0.1903], ["N", 0.5, 0.0, 0.1903], ["N", 0.6667, 0.3333, 0.1903], ["N", 0.8333, 0.6667, 0.1903], ["N", 0.8333, 0.1667, 0.1903], ["Ga", 0.0, 0.5, 0.2344], ["Ga", 0.1667, 0.8333, 0.2344], ["Ga", 0.0, 0.0, 0.2344], ["Ga", 0.1667, 0.3333, 0.2344], ["Ga", 0.3333, 0.6667, 0.2344], ["Ga", 0.3333, 0.1667, 0.2344], ["Ga", 0.5, 0.5, 0.2344], ["Ga", 0.6667, 0.8333, 0.2344], ["Ga", 0.5, 0.0, 0.2344], ["Ga", 0.6667, 0.3333, 0.2344], ["Ga", 0.8333, 0.6667, 0.2344], ["Ga", 0.8333, 0.1667, 0.2344], ["N", 0.1667, 0.6667, 0.2489], ["N", 0.3333, 1.0, 0.2489], ["N", 0.1667, 0.1667, 0.2489], ["N", 0.3333, 0.5, 0.2489], ["N", 0.5, 0.8333, 0.2489], ["N", 0.5, 0.3333, 0.2489], ["N", 0.6667, 0.6667, 0.2489], ["N", 0.8333, 1.0, 0.2489], ["N", 0.6667, 0.1667, 0.2489], ["N", 0.8333, 0.5, 0.2489], ["N", 0.0, 0.8333, 0.2489], ["N", 1.0, 0.3333, 0.2489], ["H", 0.3333, 1.0, 0.2719], ["H", 0.1667, 0.1667, 0.2719], ["H", 0.3333, 0.5, 0.2719], ["H", 0.5, 0.8333, 0.2719], ["H", 0.6667, 0.6667, 0.2719], ["H", 0.6667, 0.1667, 0.2719], ["H", 0.8333, 0.5, 0.2719], ["H", 0.0, 0.8333, 0.2719], ["H", 1.0, 0.3333, 0.2719], ["O", 0.303, 0.8976, 0.9099], ["O", 0.7949, 0.135, 0.9588], ["O", 0.5122, 0.6448, 0.723], ["Zr", 0.8351, 0.2196, 0.7578], ["Al", 0.7832, 0.0018, 0.9288], ["Zr", 0.1523, 0.7636, 0.8731], ["N", 0.0319, 0.0229, 0.7957], ["N", 0.6619, 0.4944, 0.7288], ["Zr", 0.7505, 0.6352, 0.7709], ["O", 0.4941, 0.527, 0.6748], ["N", 0.7611, 0.8444, 0.9025], ["O", 0.6473, 0.595, 0.8472], ["Al", 0.0063, 0.8689, 0.8184], ["Al", 0.4945, 0.9497, 0.8288], ["N", 0.8457, 0.8842, 0.8412], ["N", 0.7654, 0.4003, 0.8434], ["O", 0.6866, 0.3167, 0.6749], ["Zr", 0.1431, 0.2274, 0.8163], ["Zr", 0.6434, 0.6715, 0.9322], ["N", 0.3119, 0.1676, 0.9551], ["O", 0.7997, 0.359, 0.9102], ["O", 0.1357, 0.3835, 0.8458], ["O", 0.9757, 0.4997, 0.9597], ["N", 0.6849, 0.1182, 0.7913], ["Al", 0.3552, 0.5304, 0.6981], ["O", 0.5076, 0.8564, 0.7322], ["O", 0.915, 0.685, 0.8809], ["Al", 0.2514, 0.9998, 0.9342], ["Al", 0.5031, 0.7227, 0.7592], ["Al", 0.9825, 0.8028, 0.7267], ["O", 0.3263, 0.3836, 0.7232], ["O", 0.0071, 0.0277, 0.6758], ["O", 0.63, 0.9227, 0.8405], ["Zr", 0.1396, 0.5097, 0.9376], ["N", 0.3142, 0.6696, 0.9554], ["O", 0.6825, 0.8494, 0.9574], ["Zr", 0.6396, 0.2816, 0.8063], ["Zr", 0.8046, 0.4933, 0.7006], ["Al", 0.1441, 0.6443, 0.6933], ["N", 0.0183, 0.2714, 0.7886], ["O", 0.6309, 0.2837, 0.959], ["N", 0.4947, 0.2005, 0.8968], ["Zr", 0.6925, 0.2285, 0.8761], ["Zr", 0.1858, 0.4267, 0.7557], ["Al", 0.6505, 0.1431, 0.9427], ["N", 0.4393, 0.8439, 0.7918], ["N", 0.8159, 0.015, 0.7541], ["N", 0.5954, 0.4435, 0.7887], ["O", 0.8251, 0.6631, 0.9557], ["Zr", 0.1938, 0.1847, 0.7023], ["N", 0.2982, 0.1266, 0.6721], ["N", 0.6785, 0.8384, 0.6792], ["O", 0.0857, 0.6168, 0.9082], ["Zr", 0.3291, 0.1639, 0.872], ["Zr", 0.4692, 0.355, 0.7482], ["O", 0.3031, 0.9286, 0.7408], ["O", 0.0081, 0.6815, 0.7051], ["Zr", 0.2322, 0.0412, 0.7678], ["N", 0.037, 0.2314, 0.7278], ["N", 0.0778, 0.998, 0.7331], ["O", 0.493, 0.9939, 0.9587], ["O", 0.2183, 0.8157, 0.6739], ["Zr", 0.5015, 0.3289, 0.9313], ["Zr", 0.4867, 0.5175, 0.8141], ["O", 0.3839, 0.5455, 0.7763], ["Al", 0.0299, 0.3492, 0.6959], ["Zr", 0.3253, 0.4616, 0.8737], ["Zr", 0.1405, 0.1947, 0.9344], ["Al", 0.6529, 0.6587, 0.6977], ["O", 0.0018, 0.0362, 0.9589], ["O", 0.3313, 0.8473, 0.8471], ["O", 0.8746, 0.2396, 0.8576], ["O", 0.3566, 0.1696, 0.727], ["O", 0.4247, 0.6211, 0.8435], ["O", 0.1601, 0.0354, 0.9061], ["Zr", 0.5073, 0.0034, 0.761], ["Zr", 0.3432, 0.0024, 0.6962], ["O", 0.5052, 0.497, 0.9588], ["Zr", 0.8531, 0.9919, 0.7055], ["O", 0.1601, 0.8728, 0.7967], ["O", 0.4531, 0.1549, 0.7785], ["O", 0.8099, 0.7756, 0.7231], ["O", 0.0144, 0.4897, 0.6725], ["Al", 0.0171, 0.2467, 0.8762], ["N", 0.3601, 0.334, 0.8416], ["N", 0.0834, 0.6142, 0.8406], ["O", 0.1147, 0.9157, 0.8532], ["O", 0.8406, 0.4003, 0.7849], ["O", 0.8769, 0.6857, 0.8127], ["O", 0.9491, 0.6827, 0.7577], ["O", 0.9502, 0.113, 0.9069], ["O", 0.6687, 0.5121, 0.9127], ["Al", 0.0079, 0.0993, 0.7595], ["O", 0.7727, 0.6228, 0.6728], ["O", 0.5328, 0.1249, 0.84], ["O", 0.9072, 0.4129, 0.7293], ["N", 0.8513, 0.1775, 0.6804], ["O", 0.6555, 0.1567, 0.7293], ["O", 0.1403, 0.3772, 0.903], ["Al", 0.8066, 0.5871, 0.8472], ["O", 0.2016, 0.8608, 0.9605], ["Zr", 0.9746, 0.4171, 0.8248], ["Al", 0.6817, 0.1622, 0.6898], ["Al", 0.971, 0.535, 0.7607], ["Zr", 0.6359, 0.7648, 0.8635], ["O", 0.6753, 0.069, 0.9089], ["Al", 0.3437, 0.8386, 0.9436], ["Zr", 0.8729, 0.5558, 0.922], ["O", 0.3319, 0.3109, 0.903], ["O", 0.1538, 0.3489, 0.9616], ["O", 0.2666, 0.2533, 0.7771], ["O", 0.3658, 0.6835, 0.675], ["O", 0.0882, 0.1428, 0.8602], ["O", 0.4904, 0.6199, 0.8994], ["Al", 0.5164, 0.8344, 0.6924], ["Zr", 0.2254, 0.7332, 0.8054], ["N", 0.1225, 0.555, 0.7803], ["Zr", 0.7652, 0.9479, 0.802], ["Zr", 0.9559, 0.9376, 0.8799], ["N", 0.519, 0.0012, 0.6771], ["N", 0.191, 0.5304, 0.7163], ["O", 0.1759, 0.3439, 0.6738], ["N", 0.6517, 0.7427, 0.7857]]}, "definitions": "The barrier for holes is the channel's valence edge less the insulator's, and that for electrons is the insulator's conduction edge less the channel's. By our own rule, the glass's valence edge passes over one filled level for every 20 anions, which in oxides usually puts it 0.2 to 0.7 eV under the highest, and with nitrogen can put it further. Its conduction edge passes over up to as many empty levels that are spread over fewer than ten atoms.", "run_times": ["r²SCAN and HSE06 on the channel's crystal (4 atoms): 11 s on 16 vCPUs (Intel Xeon).", "melt, quench and vibrations of the glass with PET-MAD, 6 runs (110 atoms): 2,442 to 2,514 s each on 4 vCPUs (AMD EPYC).", "r²SCAN relaxation of the glass in the DFT code, 6 runs (110 atoms): 165 to 437 s each on 16 vCPUs (AMD EPYC).", "levels of the glass in the DFT code, once with HSE06 and twice with dielectric-dependent PBE0, 6 runs (110 atoms): 210 to 384 s each on 16 vCPUs (AMD EPYC, Intel Xeon).", "melt and quench of the insulator on the channel with PET-MAD, 10 runs (291 atoms): 692 to 2,044 s each on 16 vCPUs (AMD EPYC, Intel Xeon).", "r²SCAN relaxation of the stack in the DFT code, 10 runs (381 atoms): 351 to 694 s each on 16 vCPUs (AMD EPYC, Intel Xeon)."]}